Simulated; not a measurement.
{"formula": "WS2", "space_group": "R3m", "property": "point defect", "of": {"defect": "O on S's site", "site": ["S", "3a", 0, 0, 0.2499]}, "method": {"name": "r²SCAN+rVV10 supercell at one k-point, searched from several starting structures in PBEsol, corrected for its size, and set against HSE06's band edges", "program": "VASP 6.6.1, with our DFT code for the band edges and the permittivity, and pydefect 0.10.1 for the correction", "known_error": "This sort of defect wasn't checked systematically, but donors' levels deeper than 0.1 eV were 0.4 eV from measured ones on average, and anion vacancies' 0.6 eV; formation energies were 0.5 eV off for Schottky and Frenkel pairs, nearly all in halides, and a like calculation of neutral oxygen vacancies was 0.8 eV off."}, "notes": ["Charges from +2 to −2 were calculated, in a supercell of 48 atoms whose images lie 9.6 Å apart. There, at one mean-value k-point, away from Γ, VASP relaxed 14 defect structures with PBEsol, and then, with r²SCAN+rVV10, the best at each charge that the defect held. A relaxation stops, often at its first step in the second functional, once it is predicted to gain under 4 meV more in the first or 8 meV in the second, and that gain is counted. One that runs out of steps may have up to 50 meV left. The size correction (after Kumagai and Oba) uses a static permittivity of 5.5 to 13.4 by axis. Of two sites it is on the one that is lowest at a charge of 0, by 0.01 eV in PBEsol. Its other charges were started only there, and on another site its levels may differ.", "O₂ is taken as no richer than at 1000 K and 1 bar, and all else is at 0 K.", "An electron that might trap itself beside it wasn't sought. Only the nearest neighbours are listed, so longer bonds may be left out.", "The remaining notes are on the crystal's structure and ground state.", "The gap in r²SCAN+rVV10 is typically 20 to 30% too narrow, by our tests.", "With spin–orbit coupling a gap in r²SCAN+rVV10 is usually too narrow, so it needn't be nearer the real one than the gap without."], "structure": {"cell": {"a": 3.172, "c": 18.714}, "sites": [["W", "3a", 0, 0, 0], ["S", "3a", 0, 0, 0.2499], ["S", "3a", 0, 0, 0.4168]], "relaxed_in": "r²SCAN+rVV10", "starting_structure": "a measured one from the Crystallography Open Database"}, "values": {"host_band_gap_eV": 1.61, "stable_charges": [0], "transition_levels": [], "formation_energy_with_fermi_level_at_valence_band_top_eV": {"0": 0.45}, "formation_energy_with_fermi_level_in_mid_gap_eV": 0.45, "growth_for_these_energies": {"favours_the_defect": "most", "chemical_potentials_from_elements_at_0_K_eV": {"O": -3.22, "S": -1.37}, "in_equilibrium_with": ["solid WO₂ from the Materials Project"]}}, "ground_state": {"method": "r²SCAN+rVV10", "program": "our DFT code", "energy_above_hull_meV_per_atom": 0, "magnetic_order": "none"}, "notes_on_the_results": {"notes": ["Aligned by the mean electrostatic potential, HSE06's valence-band top lies 0.23 eV below r²SCAN+rVV10's, and its conduction-band bottom 0.19 eV above r²SCAN+rVV10's, whose gap is 1.18 eV with the supercell's settings. These values leave out spin–orbit coupling, which narrows the ground state's gap by 0.13 eV. Unless it is said below, a deep level stays put while those edges move, so its depth changes by that edge's shift.", "The defect is neutral at every Fermi level, with no level in the gap.", "At a charge of 0, it has 3 W at 2.08 Å, where S had 3 W at 2.41 Å, and lies 0.5 Å off the site."]}, "run_times": {"this_property": ["Our DFT code, r²SCAN single point, 2 runs (3 atoms): 2 s (196 k-points) and 3 s (722 k-points) on 4 vCPUs (AMD EPYC).", "Our DFT code, r²SCAN single point with band energies, 3 runs (3 atoms): from 3 s (196 k-points, bands at 37 k-points) to 4 s (196 k-points, bands at 151 k-points) on 4 vCPUs (AMD EPYC), summing to 10 s.", "Our DFT code, HSE06 single point with band energies (3 atoms, 432 k-points, bands at 2 k-points): 15 s on 16 vCPUs (AMD EPYC).", "Our DFT code, r²SCAN DFPT Γ-point phonons, permittivity and Born charges with their ground state (3 atoms, 338 k-points, further k-points of its own for the field's response): 11 s on 4 vCPUs (AMD EPYC).", "pydefect, finite-size charge corrections, 12 runs: 2 s each on 4 vCPUs (AMD EPYC), summing to 24 s.", "Its runs, timed or not, include those on the perfect crystal, and any on an element, but not those behind its hull of competing phases."]}}